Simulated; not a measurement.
{"material": "amorphous Si₉₄La₆ oxynitride with 83% N", "family": "silicate glasses and oxynitrides", "design": {"base": "Si", "second": "La", "second_percent": 6, "third": null, "third_percent": 0, "fourth": null, "fourth_percent": 0, "nitrogen": 83}, "nominal_atomic_percent": {"La": 2.51, "N": 48.3, "O": 9.89, "Si": 39.29}, "method": "One cell of this glass, which learned potentials quenched from the melt and DFT then relaxed. One cell's values scatter about the glass's. Springs kept the hot anions from pairing. So fast a quench leaves more disorder than a real glass has, and the composition may really crystallise or unmix. VASP then calculated the cells in r²SCAN+rVV10 at one k-point, without spin. A cell counts as relaxed if no force is over 0.15 eV/Å. A learned potential proposes how the ions follow a strain or a field, and directions in which it slides are pinned. That can leave one cell's modulus a fifth too high. The moduli are Voigt's averages, an upper bound. Neighbours are counted within 1.32 times the cation's usual distance to its three nearest anions, and their means are over the cations. The mean bond length averages each kind of bond's median. The formation energy is from the elements' crystals and molecules, whose runs had their own cutoff and k-meshes, with no correction. The electrons' responses are plain r²SCAN's. The spectrum is of independent electrons on a finer mesh, with the empty bands raised by HSE06's shift. Tauc's line is fitted where α is 30,000 to 200,000 per cm, and no gap is given where it ends well below the cells' lowest transitions. The index is at 633 nm, from ε∞ in a finite field, with that spectrum's dispersion.", "check_against_measurements": {"summary": "Against measurements on dense films and bulk glasses of oxides and oxynitrides, this method's mean error, and its root-mean-square error in a change, were: density 1% low and 5% (45 cases); Young's modulus 18% low and 21% (29 cases); index 1% high and 3% (34 cases); dielectric constant κ 3% low and 37% (76 cases); Tauc gap 13% low and 23% (31 cases, and 1 with no value). Over amorphous materials of all sorts, they were 1% high and 2% for 50 bond lengths, and 1% high and 13% for 53 coordination numbers. No formation energy or thermal conductivity was compared.", "properties": {"density": {"bar": "met", "least_change_taken_as_resolved": "12%"}, "Young's modulus": {"bar": "missed, with an error in a change of 21% (23% among films), against a bar of 11% and 64% for predicting no change", "least_change_taken_as_resolved": "26%"}, "refractive index": {"bar": "missed, with an error in a change of 4.1% among films, against a bar of 3.5% and 19% for predicting no change", "least_change_taken_as_resolved": "7%"}, "dielectric constant κ": {"bar": "missed, with an error in a change of 37% (45% among films), against a bar of 15% and 90% for predicting no change", "least_change_taken_as_resolved": "45%"}, "Tauc gap": {"bar": "missed, with an error in a change of 23%, against a bar of 9% and 39% for predicting no change", "least_change_taken_as_resolved": "26%"}, "mean bond length": {"bar": "missed, with an error in a change of 2.7% among films, against a bar of 2% and 22% for predicting no change", "least_change_taken_as_resolved": "4%"}, "mean coordination number": {"bar": "missed, with an error in a change of 13% (15% among films), against a bar of 10% and 69% for predicting no change", "least_change_taken_as_resolved": "17%"}}}, "atoms_in_the_cell": {"La": 2, "N": 50, "O": 10, "Si": 41}, "density_g_per_cm3": 3.069, "youngs_modulus_gpa": 188.729, "mean_coordination": 4.163, "mean_bond_length_angstrom": 1.813, "formation_energy_ev_per_atom": -1.342, "static_dielectric_constant": 8.33, "refractive_index": 1.956, "tauc_gap_ev": 4.499, "bulk_modulus_gpa": 124.343, "shear_modulus_gpa": 75.671, "electronic_dielectric_constant": 3.722, "hse06_gap_between_levels_at_gamma_ev": 3.95, "failures": [], "structure_from_the_learned_potential": {"cubic_cell_side_angstrom": 10.757, "positions_angstrom": {"La": [[7.221, 6.585, 4.233], [9.435, 3.229, 9.701]], "N": [[0.62, 6.054, 2.486], [2.39, 0.985, 8.844], [9.739, 10.415, 1.413], [9.662, 8.996, 6.691], [8.496, 7.773, 8.789], [4.966, 5.75, 8.861], [3.102, 1.344, 3.466], [7.299, 1.687, 0.652], [5.781, 3.252, 10.129], [2.978, 1.743, 0.651], [4.284, 10.453, 2.026], [0.998, 7.056, 5.191], [6.889, 4.855, 0.716], [8.204, 9.754, 10.5], [3.673, 0.928, 6.315], [0.005, 2.179, 8.022], [5.034, 0.948, 9.398], [4.261, 5.51, 4.029], [7.782, 9.832, 4.892], [7.097, 10.311, 2.431], [10.177, 5.496, 9.329], [7.322, 4.268, 4.319], [1.021, 1.638, 5.257], [0.995, 7.601, 8.009], [7.101, 2.546, 6.129], [2.548, 9.789, 4.495], [0.029, 10.098, 9.222], [5.749, 6.874, 2.304], [2.277, 3.811, 3.505], [1.218, 3.926, 0.816], [3.215, 3.664, 9.511], [7.77, 1.683, 8.698], [3.237, 5.341, 1.523], [5.597, 5.283, 6.247], [8.564, 6.785, 2.048], [5.71, 0.705, 4.166], [5.007, 2.956, 2.189], [3.554, 7.47, 6.023], [10.577, 10.253, 4.365], [2.196, 5.956, 9.712], [1.344, 10.184, 6.895], [6.805, 7.785, 6.62], [2.769, 5.372, 6.95], [10.647, 7.799, 0.103], [6.402, 10.579, 7.071], [4.634, 3.116, 4.93], [2.991, 7.687, 3.144], [5.278, 8.909, 4.454], [7.367, 5.253, 8.578], [9.136, 0.881, 6.338]], "O": [[3.877, 9.665, 7.969], [0.366, 1.619, 10.556], [1.474, 10.24, 2.074], [8.995, 6.328, 6.859], [6.83, 7.27, 10.675], [0.043, 8.269, 2.788], [9.747, 3.319, 5.546], [0.714, 1.943, 2.456], [8.367, 1.734, 3.785], [5.955, 9.081, 9.244]], "Si": [[6.111, 3.788, 5.48], [2.816, 10.375, 2.93], [8.487, 7.883, 7.103], [4.132, 6.467, 2.552], [6.514, 1.773, 9.768], [8.011, 0.053, 1.091], [3.596, 8.433, 4.642], [7.367, 0.474, 3.888], [2.873, 0.101, 7.458], [6.148, 6.112, 7.611], [3.536, 1.913, 9.713], [1.62, 2.276, 3.805], [10.17, 7.059, 1.669], [9.95, 9.45, 10.621], [5.538, 10.056, 3.106], [4.057, 3.885, 3.529], [4.377, 1.433, 4.976], [4.006, 5.813, 5.747], [4.051, 1.524, 1.957], [0.697, 0.978, 9.017], [7.065, 6.485, 1.304], [3.308, 5.171, 8.567], [6.387, 9.341, 5.841], [7.569, 1.206, 7.111], [6.305, 3.231, 1.046], [8.276, 2.999, 4.898], [5.3, 10.294, 8.415], [0.653, 6.709, 9.501], [1.342, 2.228, 0.96], [2.567, 4.682, 0.018], [1.273, 10.644, 5.27], [1.265, 7.236, 3.599], [10.437, 2.051, 6.37], [1.691, 4.802, 2.233], [10.729, 9.952, 2.691], [0.284, 9.153, 7.763], [8.864, 6.09, 8.523], [1.888, 6.933, 6.581], [6.188, 4.872, 9.819], [9.315, 10.165, 5.529], [7.343, 8.508, 9.799]]}}, "structure_relaxed_by_dft": {"cubic_cell_side_angstrom": 10.74, "positions_angstrom": {"La": [[7.189, 6.589, 4.236], [9.417, 3.227, 9.707]], "N": [[0.609, 6.042, 2.489], [2.385, 0.974, 8.84], [9.719, 10.399, 1.413], [9.652, 8.982, 6.674], [8.501, 7.757, 8.775], [4.96, 5.731, 8.836], [3.098, 1.342, 3.467], [7.288, 1.688, 0.657], [5.771, 3.244, 10.114], [2.972, 1.745, 0.655], [4.273, 10.428, 2.016], [0.966, 7.042, 5.188], [6.871, 4.853, 0.725], [8.187, 9.737, 10.485], [3.656, 0.934, 6.302], [0.007, 2.195, 8.022], [5.03, 0.933, 9.394], [4.273, 5.514, 4.011], [7.777, 9.815, 4.882], [7.086, 10.285, 2.423], [10.166, 5.485, 9.338], [7.307, 4.267, 4.305], [1.018, 1.65, 5.256], [0.993, 7.581, 7.998], [7.096, 2.546, 6.117], [2.544, 9.78, 4.488], [0.021, 10.081, 9.202], [5.73, 6.907, 2.284], [2.281, 3.814, 3.502], [1.21, 3.922, 0.816], [3.214, 3.656, 9.495], [7.766, 1.691, 8.692], [3.228, 5.337, 1.52], [5.596, 5.28, 6.23], [8.544, 6.789, 2.058], [5.691, 0.692, 4.147], [4.997, 2.952, 2.187], [3.526, 7.45, 6.011], [10.562, 10.252, 4.358], [2.191, 5.941, 9.693], [1.343, 10.171, 6.887], [6.807, 7.763, 6.607], [2.756, 5.345, 6.93], [10.636, 7.789, 0.11], [6.394, 10.566, 7.064], [4.629, 3.113, 4.917], [2.97, 7.683, 3.141], [5.275, 8.876, 4.455], [7.363, 5.233, 8.562], [9.126, 0.892, 6.332]], "O": [[3.868, 9.639, 7.953], [0.362, 1.61, 10.543], [1.469, 10.23, 2.063], [8.991, 6.305, 6.846], [6.84, 7.236, 10.642], [0.044, 8.265, 2.782], [9.734, 3.334, 5.534], [0.715, 1.945, 2.461], [8.355, 1.734, 3.769], [5.949, 9.039, 9.212]], "Si": [[6.103, 3.784, 5.47], [2.81, 10.344, 2.92], [8.489, 7.867, 7.091], [4.119, 6.476, 2.538], [6.507, 1.763, 9.757], [8.0, 0.055, 1.092], [3.589, 8.424, 4.641], [7.35, 0.471, 3.879], [2.87, 0.101, 7.449], [6.146, 6.108, 7.594], [3.534, 1.906, 9.7], [1.625, 2.283, 3.81], [10.152, 7.053, 1.668], [9.936, 9.433, 10.604], [5.528, 10.017, 3.088], [4.065, 3.887, 3.512], [4.365, 1.43, 4.96], [3.998, 5.797, 5.733], [4.044, 1.514, 1.956], [0.691, 0.975, 8.998], [7.048, 6.48, 1.306], [3.298, 5.161, 8.546], [6.386, 9.326, 5.836], [7.561, 1.21, 7.107], [6.294, 3.226, 1.048], [8.268, 3.001, 4.883], [5.293, 10.267, 8.404], [0.656, 6.706, 9.496], [1.338, 2.224, 0.959], [2.564, 4.671, 0.016], [1.278, 10.641, 5.267], [1.253, 7.229, 3.599], [10.426, 2.068, 6.366], [1.686, 4.795, 2.234], [10.71, 9.952, 2.69], [0.285, 9.133, 7.748], [8.859, 6.07, 8.514], [1.869, 6.9, 6.572], [6.185, 4.866, 9.803], [9.304, 10.159, 5.522], [7.34, 8.489, 9.778]]}}, "run_times": ["melt and quench on the learned potential PET-MAD-S 1.6 (with VASP's single points, to correct its pressure), 6 runs (98 to 105 atoms): 3,970 to 7,146 s each on 4 vCPUs (AMD EPYC, Intel Xeon).", "r²SCAN+rVV10 relaxation in VASP, 6 runs (98 to 105 atoms): 188 to 779 s each on 16 vCPUs (AMD EPYC, Intel Xeon).", "r²SCAN response to a field in VASP, 4 runs (98 to 103 atoms): 873 to 1,843 s each on 16 vCPUs (AMD EPYC, Intel Xeon).", "r²SCAN+rVV10 force constants in VASP, 4 runs (98 to 103 atoms): 580 to 674 s each on 16 vCPUs (AMD EPYC, Intel Xeon).", "r²SCAN+rVV10 elastic constants in VASP, 6 runs (98 to 105 atoms): 533 to 1,214 s each on 16 vCPUs (AMD EPYC, Intel Xeon).", "HSE06 levels in VASP, 4 runs (98 to 103 atoms): 143 to 181 s each on 16 vCPUs (AMD EPYC, Intel Xeon).", "r²SCAN optical spectrum in VASP, 4 runs (98 to 103 atoms): 528 to 824 s each on 16 vCPUs (AMD EPYC, Intel Xeon)."]}